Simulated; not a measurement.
{"formula": "KCl", "space_group": "Fm-3m", "property": "the electronic and static permittivities, Born charges and optical vibrations at Γ", "method": {"name": "the dielectric response, starting from the crystal as relaxed in RPBE", "program": "our DFT code", "run_in": "RPBE", "as_run": ["Our DFT code calculated the response to a field and the vibrations at Γ by perturbation theory in RPBE, for the relaxed crystal."], "by_quantity": ["birefringence: RPBE, of the electrons alone, at long wavelengths; in size", "refractive index: RPBE, of the electrons alone, at long wavelengths"], "in_general": "Perturbation theory gives the electronic permittivity and, except in most magnets, the Born charges. Where it can't take the ground state's functional, another stands in. Harmonic vibrations give the ions' part. Against measurements, r²SCAN's electronic permittivity was typically 5% off (HSE06's 2%), at worst 31% high or 66% low, and the top frequency 3%. Across 120 crystals, r²SCAN's static permittivity was typically 4% off below 20, and 21% above. Our DFT code gives the electrons' response and force constants. A repeat uses VASP. Our own scripts take slopes where runs give only forces or Berry phases, impose symmetry and sum rules, find the modes, and apply Gonze and Lee's formulas."}, "notes": ["Our DFT code calculated the response to a field and the vibrations at Γ by perturbation theory in RPBE, for the relaxed crystal."], "values": {"electronic_permittivity": 2.15, "static_permittivity": 6.6, "refractive_index": 1.467, "birefringence": 0, "lowest_optical_vibration_at_Γ_in_cm⁻¹": 105, "highest_vibration_at_Γ_without_the_longitudinal_shift_in_cm⁻¹": 105, "highest_vibration_at_Γ_with_the_longitudinal_shift_in_cm⁻¹": 183}, "structure": {"cell": {"a": 6.582}, "sites": [["K", "4a", 0, 0, 0], ["Cl", "4b", 0.5, 0.5, 0.5]], "relaxed_in": "RPBE", "starting_structure": "a measured one from the Crystallography Open Database"}, "notes_on_the_results": {"notes": ["Electronic permittivity ε∞, with the ions held: 2.15. Well below the gap and above the vibrations, the mean gives a refractive index of 1.467.", "Born charges in e, as means over directions: K +1.14, Cl −1.14.", "Static permittivity, with the ions free and the cell held: 6.57. The ions' part comes from the vibration at 105 cm⁻¹, whose kinetic energy is 52% Cl and 48% K.", "Optical vibrations at Γ, without the longitudinal shift, in cm⁻¹: 105* (×3). Those marked * are infrared-active. With the field that a long polar wave brings, the highest frequency in any direction is 183 cm⁻¹."]}, "run_times": {"this_calculation": ["Our DFT code, RPBE DFPT Γ-point phonons, permittivity and Born charges with their ground state (2 atoms, 5×5×5 k-mesh): 8 s on 4 vCPUs (Intel Xeon)."]}}